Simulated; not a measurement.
{"material": "amorphous SiO₂/largely crystalline HfO₂ with an oxide layer of 50% Nb and 50% Tm", "family": "dipole layers between amorphous silica and largely crystalline hafnia", "design": {"dopant": "Tm", "codopant": "Nb", "share": 50}, "added_cations_1e14_per_cm2": {"Nb": 3.63, "Tm": 3.63}, "method": "Learned potentials made this structure. NEP89 quenched the two films, and PET-MAD relaxed them, and then, with every mass set to 25 u, melted the middle of the stack at 5000 K, held it at 3200 K for 4.5 ps, cooled it to 1400 K in 9 ps and then to 100 K, and relaxed it. r²SCAN in our DFT code at 500 eV (PAW, Γ point, dipole correction) then relaxed it for up to 12 steps, towards 0.12 eV/Å. Atoms tagged 0 stayed where the potentials put them, and those tagged 2 moved as one body. The undoped stacks' and crystalline oxides' values were calculated beforehand in our DFT code, with the same PAW files. A threshold shift is the vacuum step of a blank, which is the same stack with a layer of HfO₂, less this stack's. The learned potential is poor for open 4f shells, so it melted Lu in place of Tm, and only the DFT relaxation tells the two apart. There Tm is trivalent, with its 4f electrons held in the core, so their levels are left out of the gap.", "check_against_measurements": "This method missed its check: for six elements, differences between mean shifts were 0.32 V off, where 0.25 was allowed and predicting no change gives 0.44. That supports a large change's direction, and not its size. The other quantities are unchecked. No measured shift was compared for Nb. No measured shift was compared for Tm.", "limits": "There is no silicon channel, gate metal or fixed charge, and the layer was put at the interface by hand. The potentials have no explicit long-range electrostatics. PET-MAD's energies favour large dipoles more than r²SCAN's do, so it probably exaggerates differences between layers. The slab's free faces can set its gap. The melt's height is fixed by an assumed volume for each oxide, which the added thickness mostly repeats.", "note": "This is one small glass. Its step scatters from glass to glass by 0.6 to 1.2 V, depending on the layer, so only the mean of many is a prediction. A state's shares are as our DFT code divides it among the atoms, and another division would give other shares.", "caution": "Some of these results are doubtful; see the notes after them.", "zero_of_the_shifts": "The blank only adds HfO₂ to HfO₂, which should shift nothing, yet its vacuum step lies 0.26 ± 0.05 V from that of the stack with no layer, for an unknown cause. So the zero of these shifts is unsure by about that much, and those from the blank were mostly more negative than the measured ones. This layer's mean shift is negative from the blank and positive from the stack with no layer, so the calculation doesn't show which way it moves a threshold.", "threshold_shift_of_all_cells_V": {"mean": -0.153, "standard_error": 0.073, "cells": 128, "mean_from_the_stack_with_no_layer": 0.112}, "r2SCAN": {"vacuum_step_hafnia_less_silica_eV": -1.533, "slab_gap_eV": 2.803, "highest_filled_state_shares": {"O": 0.96, "Si": 0.02, "Hf": 0.0, "Nb": 0.0, "Tm": 0.01}, "lowest_empty_state_shares": {"O": 0.35, "Si": 0.0, "Hf": 0.08, "Nb": 0.58, "Tm": 0.0}, "threshold_shift_V": 0.567, "largest_force_left_eV_per_angstrom": 0.107, "dopants": {"Nb": {"effective_coordination_number": 4.9, "oxygen_bond_angstrom": 1.938, "share_of_its_oxygens_on_Si": 0.09, "share_of_its_oxygens_on_Hf": 0.86}, "Tm": {"effective_coordination_number": 4.72, "oxygen_bond_angstrom": 2.202, "share_of_its_oxygens_on_Si": 0.47, "share_of_its_oxygens_on_Hf": 0.47}}, "Si_O_Si_bridges": 42, "oxygens_on_one_Si": 12, "O_O_bonds": 0}, "HSE06_on_that_structure": {"vacuum_step_hafnia_less_silica_eV": -1.687, "slab_gap_eV": 3.874}, "structure_from_the_learned_potentials": {"cell_angstrom": [10.5, 10.5, 29.0], "elements": "O Si Si Si O O O Si O O O O O O O Si O O Si Si O O Si O O Si O O Si O Si O Si O Si O O O Si O O O O O Si Si O O O Si O O O O Si O O Si O O O O O Si O Si O Si Si Si O O O O Hf O O O Hf Hf O Hf O Hf Hf O O Hf O O O O Hf O O O O Hf Hf O O O Hf O O Hf O O O O Hf O Hf Hf O O Hf Hf Hf O O O O O O O O O Hf O O Hf Hf Hf Hf O O O O Hf O O O O O O Nb O O O Tm O O Nb Tm O O Nb O Tm O O Tm O O O O Nb", "tags": "000101011001010100111011011100010111100000010000100101010111101011000101121212111112222212121112122222221121222112121211212212111121221211222111111111111111111111111111", "positions_angstrom": [[7.743, 0.365, 5.409], [9.655, 6.299, 8.028], [7.18, 1.645, 6.284], [9.624, 5.74, 11.03], [1.966, 5.513, 5.611], [2.638, 3.876, 9.555], [10.245, 7.582, 7.243], [2.352, 9.396, 10.191], [1.434, 0.164, 10.737], [6.762, 8.245, 5.215], [7.498, 1.3, 7.862], [7.551, 2.313, 10.591], [8.402, 5.485, 7.377], [4.5, 1.101, 12.548], [0.429, 5.288, 7.949], [8.079, 0.768, 10.859], [3.124, 0.401, 6.636], [3.268, 7.054, 7.373], [9.073, 7.062, 13.837], [1.502, 3.67, 10.668], [7.7, 7.759, 13.423], [9.973, 4.476, 5.658], [4.989, 5.733, 11.032], [6.031, 6.712, 11.772], [5.882, 6.712, 7.202], [7.214, 3.629, 11.443], [5.764, 9.265, 12.45], [7.119, 10.238, 10.004], [1.796, 0.036, 7.505], [5.55, 1.588, 6.085], [4.544, 6.226, 7.96], [1.818, 8.012, 10.763], [3.195, 3.532, 8.052], [9.387, 6.527, 9.629], [1.231, 3.072, 13.438], [9.918, 8.107, 14.732], [6.958, 3.223, 13.009], [1.057, 1.199, 8.4], [6.973, 10.341, 8.411], [4.412, 6.795, 5.075], [4.245, 4.676, 7.578], [9.366, 8.758, 5.223], [4.045, 2.17, 8.161], [0.671, 5.079, 11.006], [7.913, 9.271, 5.804], [8.308, 4.665, 5.98], [7.144, 5.593, 5.176], [2.264, 9.379, 8.551], [2.143, 3.059, 12.05], [2.872, 6.86, 5.796], [5.365, 10.351, 8.053], [4.749, 6.324, 9.544], [7.734, 9.245, 7.452], [3.87, 9.768, 10.645], [6.051, 6.814, 5.59], [0.326, 2.66, 10.299], [7.751, 3.126, 5.954], [6.152, 7.793, 12.982], [9.45, 0.528, 10.013], [10.318, 0.367, 15.724], [9.862, 6.687, 12.373], [1.903, 3.441, 7.04], [5.745, 4.247, 11.031], [0.908, 4.65, 6.517], [8.426, 4.708, 11.281], [4.347, 10.045, 12.183], [0.64, 10.018, 6.534], [0.274, 8.526, 6.043], [4.538, 0.976, 7.203], [0.432, 1.096, 9.886], [1.712, 7.989, 5.405], [8.206, 0.55, 12.426], [0.733, 7.723, 20.258], [2.14, 5.911, 22.103], [9.071, 1.219, 17.079], [10.113, 2.415, 21.897], [8.542, 4.569, 20.249], [2.141, 9.411, 22.106], [1.691, 3.849, 18.189], [6.957, 5.873, 19.442], [7.561, 5.158, 17.562], [10.29, 6.024, 19.642], [10.214, 6.846, 17.368], [3.607, 9.41, 23.504], [6.271, 0.667, 22.402], [7.386, 2.418, 22.104], [4.859, 5.916, 21.92], [6.271, 7.665, 22.402], [2.124, 2.097, 14.48], [4.902, 0.664, 23.876], [8.946, 2.983, 16.072], [7.717, 4.167, 23.921], [10.15, 9.279, 19.677], [8.728, 1.758, 19.027], [0.988, 4.565, 16.324], [7.384, 9.416, 22.107], [5.462, 2.489, 15.262], [3.607, 2.409, 23.504], [8.864, 2.415, 23.485], [10.156, 7.665, 23.851], [7.715, 0.668, 23.919], [10.112, 5.914, 21.897], [3.606, 5.91, 23.502], [4.858, 9.415, 21.921], [6.202, 7.773, 20.208], [2.203, 0.634, 18.888], [2.459, 7.659, 23.92], [8.9, 5.712, 14.718], [2.459, 4.16, 23.92], [4.902, 7.661, 23.877], [1.027, 0.66, 22.385], [2.967, 2.64, 19.214], [3.469, 6.672, 18.359], [1.027, 4.16, 22.382], [3.733, 8.417, 19.206], [2.458, 0.66, 23.925], [4.973, 2.314, 19.799], [8.864, 5.914, 23.484], [9.32, 4.943, 16.505], [5.572, 2.426, 17.89], [10.157, 4.162, 23.853], [1.847, 9.464, 15.629], [10.154, 0.665, 23.852], [4.902, 4.164, 23.878], [4.099, 4.641, 14.764], [4.86, 2.417, 21.921], [0.636, 0.564, 20.213], [5.204, 7.373, 14.223], [5.574, 0.828, 16.439], [0.898, 1.824, 17.52], [2.141, 2.409, 22.106], [3.65, 8.454, 14.843], [1.026, 7.661, 22.382], [8.862, 9.414, 23.484], [0.018, 8.664, 16.536], [7.386, 5.915, 22.105], [5.272, 5.921, 18.327], [3.185, 7.067, 16.471], [7.717, 7.665, 23.919], [6.271, 4.166, 22.403], [10.112, 9.415, 21.897], [3.623, 5.537, 11.833], [3.847, 0.409, 19.896], [1.176, 9.441, 18.252], [7.534, 0.742, 15.934], [1.486, 4.637, 13.822], [2.509, 5.379, 15.356], [8.7, 7.184, 19.597], [2.198, 6.954, 14.298], [10.232, 2.602, 13.396], [4.745, 2.978, 13.306], [3.187, 0.859, 17.032], [9.22, 9.672, 17.862], [5.277, 9.431, 19.699], [1.882, 6.629, 12.232], [5.809, 9.905, 18.028], [6.206, 0.699, 20.315], [9.508, 3.06, 20.055], [3.347, 4.557, 17.197], [5.443, 4.211, 16.689], [6.022, 4.09, 20.227], [0.767, 3.929, 20.306], [8.352, 1.878, 14.004], [1.808, 5.743, 18.952], [3.225, 9.218, 13.07], [4.712, 10.015, 15.335], [10.068, 4.155, 18.361], [1.72, 0.836, 15.849]]}, "structure_after_r2SCAN": {"cell_angstrom": [10.5, 10.5, 29.0], "elements": "O Si Si Si O O O Si O O O O O O O Si O O Si Si O O Si O O Si O O Si O Si O Si O Si O O O Si O O O O O Si Si O O O Si O O O O Si O O Si O O O O O Si O Si O Si Si Si O O O O Hf O O O Hf Hf O Hf O Hf Hf O O Hf O O O O Hf O O O O Hf Hf O O O Hf O O Hf O O O O Hf O Hf Hf O O Hf Hf Hf O O O O O O O O O Hf O O Hf Hf Hf Hf O O O O Hf O O O O O O Nb O O O Tm O O Nb Tm O O Nb O Tm O O Tm O O O O Nb", "tags": "000101011001010100111011011100010111100000010000100101010111101011000101121212111112222212121112122222221121222112121211212212111121221211222111111111111111111111111111", "positions_angstrom": [[7.743, 0.365, 5.409], [9.655, 6.299, 8.028], [7.18, 1.645, 6.284], [9.729, 5.854, 11.014], [1.966, 5.513, 5.611], [2.642, 3.893, 9.543], [10.245, 7.582, 7.243], [2.466, 9.462, 10.186], [1.451, 0.146, 10.74], [6.762, 8.245, 5.215], [7.498, 1.3, 7.862], [7.677, 2.401, 10.487], [8.402, 5.485, 7.377], [4.72, 1.39, 12.388], [0.429, 5.288, 7.949], [8.114, 0.845, 10.839], [3.124, 0.401, 6.636], [3.268, 7.054, 7.373], [9.188, 7.274, 13.76], [1.489, 3.678, 10.624], [7.816, 7.951, 13.295], [9.973, 4.476, 5.658], [5.165, 5.823, 10.959], [6.152, 6.892, 11.651], [5.882, 6.712, 7.202], [7.347, 3.739, 11.297], [5.856, 9.463, 12.324], [7.13, 10.313, 10.01], [1.796, 0.036, 7.505], [5.55, 1.588, 6.085], [4.544, 6.226, 7.96], [2.14, 8.037, 10.817], [3.195, 3.532, 8.052], [9.432, 6.614, 9.616], [1.299, 3.247, 13.429], [10.017, 8.33, 14.665], [6.998, 3.44, 12.864], [1.057, 1.199, 8.4], [6.973, 10.341, 8.411], [4.412, 6.795, 5.075], [4.245, 4.676, 7.578], [9.366, 8.758, 5.223], [4.045, 2.17, 8.161], [0.74, 5.133, 10.941], [7.913, 9.271, 5.804], [8.308, 4.665, 5.98], [7.144, 5.593, 5.176], [2.264, 9.379, 8.551], [2.156, 3.154, 12.018], [2.872, 6.86, 5.796], [5.365, 10.351, 8.053], [4.69, 6.426, 9.539], [7.734, 9.245, 7.452], [3.949, 10.011, 10.565], [6.051, 6.814, 5.59], [0.327, 2.645, 10.305], [7.751, 3.126, 5.954], [6.262, 7.994, 12.85], [9.48, 0.497, 10.025], [10.451, 0.589, 15.714], [10.001, 6.816, 12.332], [1.903, 3.441, 7.04], [5.994, 4.428, 10.713], [0.908, 4.65, 6.517], [8.599, 4.769, 11.266], [4.485, 10.332, 12.076], [0.64, 10.018, 6.534], [0.274, 8.526, 6.043], [4.538, 0.976, 7.203], [0.452, 1.077, 9.89], [1.712, 7.989, 5.405], [8.228, 0.749, 12.422], [0.776, 8.066, 20.198], [2.263, 6.245, 22.058], [9.206, 1.489, 17.026], [10.236, 2.749, 21.852], [8.627, 4.782, 20.246], [2.264, 9.745, 22.061], [1.822, 4.174, 18.146], [7.043, 6.13, 19.348], [7.637, 5.342, 17.47], [10.413, 6.326, 19.607], [10.348, 7.111, 17.288], [3.73, 9.744, 23.459], [6.394, 1.001, 22.357], [7.509, 2.752, 22.06], [4.982, 6.25, 21.875], [6.394, 7.999, 22.357], [2.24, 2.3, 14.444], [5.025, 0.998, 23.832], [9.067, 3.243, 16.034], [7.84, 4.501, 23.876], [10.359, 9.714, 19.597], [8.936, 1.972, 18.992], [1.108, 4.856, 16.274], [7.507, 9.75, 22.062], [5.646, 2.726, 15.156], [3.73, 2.743, 23.459], [8.986, 2.749, 23.44], [10.279, 7.999, 23.806], [7.838, 1.002, 23.874], [10.235, 6.248, 21.852], [3.728, 6.244, 23.457], [4.981, 9.749, 21.876], [6.324, 8.087, 20.169], [2.403, 0.978, 18.822], [2.582, 7.993, 23.875], [8.989, 5.945, 14.668], [2.582, 4.494, 23.875], [5.025, 7.995, 23.832], [1.15, 0.994, 22.34], [3.115, 2.96, 19.147], [3.591, 7.002, 18.268], [1.15, 4.494, 22.337], [3.873, 8.75, 19.108], [2.581, 0.994, 23.88], [5.115, 2.621, 19.749], [8.986, 6.248, 23.439], [9.418, 5.205, 16.463], [5.686, 2.702, 17.828], [10.28, 4.496, 23.808], [1.975, 9.687, 15.569], [10.277, 0.999, 23.807], [5.025, 4.498, 23.833], [4.223, 4.878, 14.761], [4.982, 2.751, 21.876], [0.842, 0.934, 20.17], [5.285, 7.585, 14.071], [5.693, 1.094, 16.378], [1.066, 2.123, 17.438], [2.264, 2.743, 22.061], [3.769, 8.719, 14.718], [1.149, 7.995, 22.337], [8.985, 9.748, 23.44], [0.132, 8.91, 16.459], [7.508, 6.249, 22.06], [5.398, 6.27, 18.197], [3.252, 7.357, 16.382], [7.84, 7.999, 23.874], [6.394, 4.5, 22.358], [10.235, 9.749, 21.852], [3.926, 5.426, 11.912], [4.001, 0.733, 19.87], [1.337, 9.801, 18.179], [7.669, 0.987, 15.9], [1.629, 4.807, 13.779], [2.64, 5.638, 15.328], [8.733, 7.279, 19.421], [2.36, 7.153, 14.163], [10.292, 2.811, 13.424], [4.81, 3.276, 13.2], [3.359, 1.117, 16.956], [9.358, 9.919, 17.833], [5.424, 9.742, 19.653], [2.088, 6.532, 12.169], [5.989, 10.23, 18.003], [6.354, 1.027, 20.276], [9.652, 3.341, 19.997], [3.47, 4.876, 17.155], [5.591, 4.478, 16.618], [6.108, 4.4, 20.171], [0.898, 4.265, 20.258], [8.342, 2.13, 13.976], [1.936, 6.078, 18.89], [3.359, 9.664, 13.062], [4.907, 10.17, 15.359], [10.186, 4.449, 18.32], [1.844, 1.058, 15.817]]}, "notes_on_the_results": {"known_limit": "Where our DFT code holds a lanthanide's 4f shell in the core, it uses pslibrary's PAW files with an added f projector. That projector was set by agreement with VASP, so a repeat in VASP isn't wholly independent. "}, "run_times": ["melt and quench of 2 cells with the learned potential PET-MAD, 64 runs (168 atoms): 2,195 to 6,364 s each on 4 vCPUs (AMD EPYC, Intel Xeon).", "r²SCAN relaxation in our DFT code, 128 runs (168 atoms): 156 to 834 s each on 16 vCPUs (AMD EPYC, Intel Xeon).", "HSE06 single point in our DFT code, 4 runs (168 atoms): 662 to 961 s each on 16 vCPUs (AMD EPYC)."]}